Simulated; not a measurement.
{"formula": "Ba2Co4O7Cl", "space_group": "P-1", "property": "electric field gradients and quadrupole couplings", "method": {"name": "r²SCAN+U (U = 2.3 eV on Co)", "program": "dft", "known_error": "In our tests on 74 crystals, none a known magnet or with a U, 83 quadrupole couplings lay typically 10% from the measured ones, but small ones can be far off, and in four salts with nearly degenerate d orbitals Fe's Mössbauer splittings were mostly 1.6 to 3 times too large."}, "notes": ["The gradients are for atoms at rest. Vzz is the tensor's principal value of largest size. A coupling is the size of eQVzz/h, for the isotope's tabulated quadrupole moment Q (Stone, IAEA, INDC(NDS)-0833, 2021). A site's number counts its element's sites in the structure's order.", "The gradients are those of the magnetic state, whose order, uneven filling of the orbitals or slight distortion can give a site a gradient or an asymmetry that the structure's symmetry forbids. Where it makes a site's atoms differ, the largest is given. An NQR line leaves out the hyperfine field of that order, which would split it.", "The remaining notes are on the crystal's structure and ground state.", "r²SCAN+U can choose the wrong magnetic order, or give one to a crystal that really has none.", "With a U, an order of the d orbitals can distort a crystal far more than it really does."], "caution": "Some of these results are doubtful; see the notes after them.", "structure": {"cell": {"a": 5.725, "b": 5.74, "c": 15.554, "alpha": 79.56, "beta": 79.41, "gamma": 60.11}, "sites": [["Ba", "2i", 0.0692, 0.0708, 0.7908], ["Ba", "2i", 0.2129, 0.2102, 0.3642], ["Co", "1a", 0, 0, 0], ["Co", "1c", 0, 0.5, 0], ["Co", "1d", 0.5, 0, 0], ["Co", "1e", 0.5, 0.5, 0], ["Co", "2i", 0.2823, 0.28, 0.1552], ["Co", "2i", 0.3964, 0.3981, 0.809], ["Cl", "2i", 0.139, 0.142, 0.5803], ["O", "2i", 0.0522, 0.5899, 0.769], ["O", "2i", 0.1561, 0.1582, 0.0705], ["O", "2i", 0.1577, 0.6144, 0.0711], ["O", "2i", 0.3547, 0.3542, 0.9361], ["O", "2i", 0.3845, 0.8426, 0.9295], ["O", "2i", 0.4098, 0.9443, 0.2299], ["O", "2i", 0.4152, 0.4061, 0.2311]], "relaxed_in": "r²SCAN+U (U = 2.3 eV on Co)", "starting_structure": "a calculated one from the Materials Project"}, "values": {"sites": {"Ba1": {"Vzz_1e21_V_per_m2": 7.22, "asymmetry": 0.07, "isotope": "137Ba", "quadrupole_coupling_size_MHz": 41.2, "highest_NQR_line_MHz": 20.6}, "Ba2": {"Vzz_1e21_V_per_m2": -18.9, "asymmetry": 0.01, "isotope": "137Ba", "quadrupole_coupling_size_MHz": 108, "highest_NQR_line_MHz": 54.0}, "Co1": {"Vzz_1e21_V_per_m2": 9.97, "asymmetry": 0.3, "isotope": "59Co", "quadrupole_coupling_size_MHz": 101, "highest_NQR_line_MHz": 21.5}, "Co2": {"Vzz_1e21_V_per_m2": 0.48, "asymmetry": 0.67, "isotope": "59Co", "quadrupole_coupling_size_MHz": 4.87, "highest_NQR_line_MHz": 0.995}, "Co3": {"Vzz_1e21_V_per_m2": 0.94, "asymmetry": 0.57, "isotope": "59Co", "quadrupole_coupling_size_MHz": 9.54, "highest_NQR_line_MHz": 1.98}, "Co4": {"Vzz_1e21_V_per_m2": 0.48, "asymmetry": 0.94, "isotope": "59Co", "quadrupole_coupling_size_MHz": 4.92, "highest_NQR_line_MHz": 0.955}, "Co5": {"Vzz_1e21_V_per_m2": -1.47, "asymmetry": 0.26, "isotope": "59Co", "quadrupole_coupling_size_MHz": 15.0, "highest_NQR_line_MHz": 3.19}, "Co6": {"Vzz_1e21_V_per_m2": 8.65, "asymmetry": 0.26, "isotope": "59Co", "quadrupole_coupling_size_MHz": 87.8, "highest_NQR_line_MHz": 18.7}, "Cl": {"Vzz_1e21_V_per_m2": -0.79, "asymmetry": 0.01, "Vzz_axis": "towards a neighbouring Ba", "isotope": "35Cl", "quadrupole_coupling_size_MHz": 1.55, "highest_NQR_line_MHz": 0.776}, "O1": {"Vzz_1e21_V_per_m2": 6.58, "asymmetry": 0.21, "isotope": "17O", "quadrupole_coupling_size_MHz": 4.08, "highest_NQR_line_MHz": 1.21}, "O2": {"Vzz_1e21_V_per_m2": -2.84, "asymmetry": 0.23, "isotope": "17O", "quadrupole_coupling_size_MHz": 1.76, "highest_NQR_line_MHz": 0.522}, "O3": {"Vzz_1e21_V_per_m2": -2.35, "asymmetry": 0.52, "isotope": "17O", "quadrupole_coupling_size_MHz": 1.46, "highest_NQR_line_MHz": 0.417}, "O4": {"Vzz_1e21_V_per_m2": 0.79, "asymmetry": 0.27, "isotope": "17O", "quadrupole_coupling_size_MHz": 0.489, "highest_NQR_line_MHz": 0.145}, "O5": {"Vzz_1e21_V_per_m2": -2.78, "asymmetry": 0.19, "isotope": "17O", "quadrupole_coupling_size_MHz": 1.72, "highest_NQR_line_MHz": 0.512}, "O6": {"Vzz_1e21_V_per_m2": 6.86, "asymmetry": 0.52, "isotope": "17O", "quadrupole_coupling_size_MHz": 4.25, "highest_NQR_line_MHz": 1.21}, "O7": {"Vzz_1e21_V_per_m2": 6.62, "asymmetry": 0.25, "isotope": "17O", "quadrupole_coupling_size_MHz": 4.1, "highest_NQR_line_MHz": 1.21}}}, "ground_state": {"method": "r²SCAN+U", "program": "dft", "energy_above_hull_meV_per_atom": 23, "magnetic_order": "ferromagnetic", "kind_of_order_is_decided_in_this_method": false}, "notes_on_the_results": {"notes": ["By Löwdin's projections, Cl's p orbital along the axis of Vzz holds 1.83 electrons, and the two across it 1.85 each on average. These counts move charge from anions to cations, so they compare only between sites with like neighbours, and to about 0.03 electron. In our tests an imbalance of under 0.2 electron followed the gradient poorly.", "At Ba1, Ba2, Co1, Co2, Co3, Co4, Co5, Co6, O1, O2, O3, O4, O5, O6 and O7, a coarser mesh of k-points may change the gradient by up to a quarter, or by 0.04 × 10²¹ V/m² where it is small.", "Where the asymmetry is near 1, Vzz's sign and axis say little.", "The remaining notes are on the crystal's structure and ground state.", "The crystal's structure is within 0.1 Å of space group R-3m.", "The crystal's relaxation began in space group R-3m with 28 atoms in the primitive cell, and didn't keep that symmetry.", "The magnetic order is undecided, since a search that included doubled cells couldn't be completed, and an order in one may lie lower.", "The electrons with a U may settle in several states, and this is the lowest that a search found in this cell.", "The ground state's Fermi level lies about 0.1 eV above a gap of about 0.5 eV, with 1 electron between them for every 28 atoms, and about 0.1 eV below a gap of about 1.5 eV, with 1 hole between them for every 28 atoms. A functional without exact exchange, or a high symmetry, can spread out a carrier that the real crystal traps.", "The crystal comes out as a metal with its U, which suits insulators: a U favours moments, and an order of charges or orbitals that would open a gap can be missed."]}, "run_times": {"this_property": ["r²SCAN+U single point with electric field gradients, 2 runs (28 atoms, spin-polarised): 5.0 min (140 k-points) and 9.8 min (252 k-points) on 16 vCPUs (AMD EPYC).", "r²SCAN+U single point (28 atoms, 252 k-points, spin-polarised): 11 min on 16 vCPUs (AMD EPYC).", "Together these used 6.9 vCPU-hours."]}}